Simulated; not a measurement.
{"formula": "Cs2RuO2F4", "space_group": "C2/m", "property": "Mössbauer parameters", "of": {"nucleus": "99Ru"}, "method": {"name": "r²SCAN", "program": "dft", "known_error": "In our tests its isomer shifts missed 11 measured ones by 0.06 mm/s on average, of a range of 1.9."}, "notes": ["The parameters are for atoms at rest. Velocities are for the γ ray of 89.4 keV. The coupling is eQVzz, for the excited level's tabulated quadrupole moment Q of +231 mb (Stone, IAEA, INDC(NDS)-0833, 2021).", "The isomer shift is against Ru metal, from the density at the nucleus by a straight line that is fitted to the measured shifts of 11 sites. Four of those are complex ions, which we calculated in salts of our own choice. We haven't compared this nucleus's calculated couplings with measured ones.", "The remaining notes are on the crystal's structure and ground state.", "The gap in r²SCAN is typically 20 to 30% too narrow, by our tests."], "values": {"sites": {"Ru": {"isomer_shift_mm_per_s": 0.12, "quadrupole_coupling_mm_per_s": -0.99, "Vzz_1e21_V_per_m2": -12.8, "asymmetry": 0.05, "Vzz_axis": "towards a neighbouring O"}}}, "structure": {"cell": {"a": 10.627, "b": 6.347, "c": 4.978, "beta": 90.18}, "sites": [["Cs", "4i", 0.3381, 0, 0.7037], ["Ru", "2a", 0, 0, 0], ["O", "4i", 0.1251, 0, 0.2184], ["F", "8j", 0.0829, 0.2263, 0.7923]], "relaxed_in": "r²SCAN", "starting_structure": "a calculated one from the Alexandria database"}, "ground_state": {"method": "r²SCAN", "program": "dft", "energy_above_hull_meV_per_atom": 0, "magnetic_order": "none"}, "notes_on_the_results": {"notes": ["By Löwdin's projections, Ru's d orbitals hold 5.85 electrons, and dxy + dx²−y² − (dxz + dyz)/2 − dz² is +0.72, with z along the axis of Vzz. These counts move charge from anions to cations, so they compare only between sites with like neighbours, and to about 0.03 electron. A positive imbalance makes Vzz more positive, but uneven p orbitals, which aren't counted, often outweigh it."]}, "run_times": {"this_property": ["r²SCAN single point with electric field gradients (9 atoms, 240 k-points): 17 s on 4 vCPUs (Intel Xeon).", "r²SCAN single point (9 atoms, 240 k-points): 23 s on 4 vCPUs (Intel Xeon).", "Together these used 2.7 vCPU-minutes."]}}